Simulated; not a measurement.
{"step": "COH* → OH* + C*", "face": "NiSi(111)", "about": "Part of a network of reactions for the thermal atomic layer deposition of NiSi on itself. The slab was cut from the crystal at rev-vdW-DF2's lattice (a = 5.156, b = 3.364, c = 5.600 Å), and is 8.2 Å thick, with its lowest 57% of atoms held and Ni and Si outermost. In rev-vdW-DF2 it had the lowest surface energy, by only 1 to 3%, of 39 endings of 9 low-index faces that aren't polar, each in its smallest cell, at chemical potentials midway between those of the film's equilibria with its two neighbouring solids. In rev-vdW-DF2's tests of this slab with Cl, CO and an adatom, a finer k-mesh than the energies' moved an energy of adsorption by up to 0.01 eV (0.8%), a wider cell (where the site was the same) by 0.009 eV (0.7%), and more held layers by 0.03 eV (2.3%), where the percentages are of those energies' mean size.", "method": "Plane-wave PAW DFT in our DFT code. rev-vdW-DF2 made the structures and vibrations, from starts that learned potentials proposed, and r²SCAN+rVV10, optB88-vdW and RPBE are single points on those structures. optB88-vdW is close kin to rev-vdW-DF2, so their agreement shows little, and RPBE has no dispersion, so it binds large fragments too weakly. A star marks what is adsorbed. Each fragment is alone in its cell on a clean face, where a film that grows is crowded and rough. Energies are electronic, with no zero-point energy unless they say so. The slab is Ni42Si48, with its lowest 51 atoms held, in a cell of 1.16 nm² by 25 Å, with a dipole correction. Its k-mesh is 2×2 shifted for structures and 3×3 shifted for energies, which are extrapolated from a Gaussian smearing of 0.2 eV. Each energy had a search for lower electronic states. rev-vdW-DF2's also tested for a magnet, and the other methods have spin only where it found one. Wavenumbers are with the slab held still, so by the reduced mass the stretch of a bond to one of its atoms is too low, by up to about half where that atom is much the lighter. Reactants and products are each at their lowest found, and apart, from runs that aren't among those timed here. Atoms count as bonded within 1.22 times the sum of their covalent radii plus 0.1 Å, and hollows of different stacking aren't told apart.", "search": "The learned potential PET-MAD began 18 scans and 40 guesses with the bonds half made, and refined the lowest, which it also tried at 24 other places. Another learned potential climbed from 32 copies of the lowest tops. DFT tried 2 of the lowest paths, and a lower one may exist. Moves between sites and conformers are taken to be faster than the step. One calculator jumped between all these structures, which is the likely cause of any warning on its trajectory's energy.", "known_errors": ["Against 15 barriers of small molecules on Ru, Rh, Ir and NiAl, derived from measurements (three are those of functionals that match molecular beams, one of them RPBE), the mean absolute error was 0.41 eV (46% of the mean size) in rev-vdW-DF2, 0.50 (55%) in r²SCAN+rVV10, 0.35 (39%) in optB88-vdW and 0.16 (18%) in RPBE. On average rev-vdW-DF2 put the 7 from the gas 0.56 eV (77%) too low, the 5 splittings on the surface 0.29 eV (31%) too low and the 3 recombinations 0.28 eV (22%) too high. In rev-vdW-DF2, 29 differences between them of over 0.2 eV (0.87 on average) were 58% off, and 86% had the right sign. So rev-vdW-DF2 missed our pass mark (0.2 eV and 25%, with differences under 50% off and 85% right in sign). RPBE met it. Trends between faces are barely tested. No measured case had a halogen, a precursor or a large ligand, or was on Mo or a silicide.", "A random 162 steps were searched again on PET-MAD alone, about three times as hard and from another seed. In rev-vdW-DF2 its top was over 0.1 eV lower (about 14% of a typical barrier) in 24, and that much higher in 11. Only 10 of the lower ones were converged saddles that lead to the products, and those were at most 0.5 eV lower.", "As a test of the program alone, VASP made r²SCAN+rVV10 single points on the same structures for 1099 steps of smaller fragments without spin. Its barriers differed from our DFT code's by a mean 0.004 eV (0.6% of their mean size), and by at most 0.03."], "outcome": "The top is a saddle that was converged on DFT's forces, with a negative curvature along its mode. DFT relaxations from its two sides gave the structures before and after it. Those could stop at 0.05 eV/Å, so either may be a shelf and no true minimum.", "top_above_the_reactants_eV": {"rev-vdW-DF2": 0.32, "r²SCAN+rVV10": 0.23, "optB88-vdW": 0.26, "RPBE": 0.47, "range": "0.24 eV, 75% of their mean size (0.09 eV without RPBE)"}, "reaction_energy_eV": {"rev-vdW-DF2": -1.45, "r²SCAN+rVV10": -1.8, "optB88-vdW": -1.52, "RPBE": -1.43, "range": "0.37 eV, 24% of their mean size (0.35 eV without RPBE)", "signs": "agree"}, "rates": {"about": "By transition-state theory, at kT/h over the highest in free energy of the top and the two sides, with no tunnelling, diffusion or count of equivalent paths. Where two fragments meet, a constant is per site, and is to be multiplied by both coverages. The adsorbate's atoms vibrate harmonically on a rigid slab, with imaginary modes and those under 50 cm⁻¹ raised to that, which understates the entropy of what is loosely bound.", "°C": [200, 300, 400], "forward": {"rev-vdW-DF2_zero_point_change_to_the_top_eV": -0.02, "rev-vdW-DF2_prefactor_over_the_top_at_300_°C_per_s": "2.5e+12", "log10_rate_constant_per_s": {"rev-vdW-DF2": [9.3, 9.8, 10.2], "r²SCAN+rVV10": [10.2, 10.6, 10.9], "optB88-vdW": [9.8, 10.3, 10.6], "RPBE": [7.7, 8.5, 9.1], "range": [2.5, 2.1, 1.8], "range_without_RPBE": [0.9, 0.8, 0.7]}}, "backward": {"rev-vdW-DF2_zero_point_change_to_the_top_eV": -0.01, "rev-vdW-DF2_prefactor_over_the_top_at_300_°C_per_s": "1.9e+12", "log10_rate_constant_per_s": {"rev-vdW-DF2": [-6.4, -3.2, -0.9], "r²SCAN+rVV10": [-9.2, -5.5, -2.8], "optB88-vdW": [-6.7, -3.3, -1.0], "RPBE": [-7.9, -4.4, -1.9], "range": [2.8, 2.3, 1.9], "range_without_RPBE": [2.8, 2.3, 1.9]}}}, "in_rev-vdW-DF2": {"apart": {"COH*": "C to 1 Ni and 3 Si", "C*": "C to 1 Ni and 3 Si", "OH*": "O to 1 Si"}, "along_the_path": {"before": {"eV_against_the_top_on_the_structures_mesh": -0.16, "parting_C1–O2_Å": 1.51, "bonded": "C to 1 Ni and 2 Si; O to 1 Si"}, "top": {"eV_against_the_top_on_the_structures_mesh": 0.0, "parting_C1–O2_Å": 1.87, "bonded": "C to 1 Ni and 2 Si; O to 1 Si"}, "after": {"eV_against_the_top_on_the_structures_mesh": -1.19, "parting_C1–O2_Å": 4.15, "bonded": "C to 1 Ni and 3 Si; O to 1 Si"}}, "at_the_top": {"bonds_to_the_slab_Å": {"C1–Si(s)": [1.83, 1.86], "C1–Ni(s)": [2.05], "O2–Si(s)": [1.79]}, "own_bonds_Å": {"O2–H3": 0.98}, "bader_charge_e": -2.06, "bader_charges_e": {"C1": -1.45, "O2": -1.19, "H3": 0.58}, "work_function_eV": {"clean": 4.92, "with_it": 4.57}, "d_band_centre_of_the_bonded_atoms_when_clean_eV": -2.19, "largest_move_of_a_slab_atom_Å": 0.28, "wavenumbers_cm-1": "351i 195 284 387 464 576 791 861 3599", "structure_Å": "C1 0.00 0.00 0.35; O2 0.44 -1.54 1.32; H3 0.97 -1.24 2.08; Ni(s) 0.47 -0.75 -1.51; Si(s) -1.66 0.06 -0.41; Si(s) 1.54 0.89 -0.19; Si(s) 1.31 -2.32 -0.03"}}, "doubts": ["Some of these results are doubtful; see the notes after them."], "notes_on_the_results": {"doubts": ["C* moves distant atoms of the slab by up to 0.46 Å, so its energy may include a change of the face itself."]}, "run_times": ["a search for a fragment's poses with the learned potential PET-MAD (93 atoms): 230 s on 16 vCPUs (Intel Xeon).", "a search for a step's saddles with the learned potential PET-MAD (93 atoms): 1,387 s on 16 vCPUs (AMD EPYC).", "rev-vdW-DF2 search for a saddle and its ends in our DFT code, with the learned potential PET-MAD choosing the steps (93 atoms): 801 s on 16 vCPUs (AMD EPYC).", "rev-vdW-DF2 relaxation of a slab in our DFT code (90 atoms): 40 s on 16 vCPUs (AMD EPYC).", "rev-vdW-DF2 single point on a slab in our DFT code, with a search for lower electronic states, 3 runs (90 to 93 atoms): 27 to 313 s each on 16 vCPUs (AMD EPYC).", "r²SCAN+rVV10 single point on a slab in our DFT code, with a search for lower electronic states, 2 runs (90 to 93 atoms): 126 to 215 s each on 16 vCPUs (AMD EPYC).", "optB88-vdW single point on a slab in our DFT code, with a search for lower electronic states, 2 runs (90 to 93 atoms): 44 to 68 s each on 16 vCPUs (AMD EPYC).", "RPBE single point on a slab in our DFT code, with a search for lower electronic states, 2 runs (90 to 93 atoms): 29 to 69 s each on 16 vCPUs (AMD EPYC).", "searches for saddles and their ends with a learned potential, and not DFT (93 atoms): 6 s on one shared H100.", "rev-vdW-DF2 force constants of an adsorbate by finite differences in our DFT code (93 atoms): 392 s on 16 vCPUs (AMD EPYC)."]}